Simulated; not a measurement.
{"step": "AlCpCl* → AlCl* + (Cp)*", "abbreviations": {"Cp": "cyclopentadienyl, C5H5"}, "face": "θ-CuAl₂(001)", "about": "Part of a network of reactions for the thermal atomic layer deposition of CuAl2 on itself. The slab was cut from the crystal at rev-vdW-DF2's lattice (a = 6.044, c = 4.870 Å), and is 7.1 Å thick, with its lowest 55% of atoms held and Al outermost. In rev-vdW-DF2 it had the lowest surface energy of 29 endings of 9 low-index faces that aren't polar, each in its smallest cell, at chemical potentials midway between those of the film's equilibria with its two neighbouring solids. In rev-vdW-DF2's tests of this slab with Cl, CO and an adatom, a finer k-mesh than the energies' moved an energy of adsorption by up to 0.07 eV (5.8%), a wider cell (where the site was the same) by 0.02 eV (1.8%), and more held layers by 0.10 eV (8.0%), where the percentages are of those energies' mean size. The film is taken to be this form of the crystal, though it may grow in another, or be amorphous.", "method": "Plane-wave PAW DFT in our DFT code. rev-vdW-DF2 made the structures and vibrations, from starts that learned potentials proposed, and r²SCAN+rVV10, optB88-vdW and RPBE are single points on those structures. optB88-vdW is close kin to rev-vdW-DF2, so their agreement shows little, and RPBE has no dispersion, so it binds large fragments too weakly. A star marks what is adsorbed. Each fragment is alone in its cell on a clean face, where a film that grows is crowded and rough. Energies are electronic, with no zero-point energy unless they say so. The slab is Al64Cu24, with its lowest 48 atoms held, in a cell of 1.46 nm² by 25 Å, with a dipole correction. Its k-mesh is 3×3 for structures and 3×3 for energies, which are extrapolated from a Gaussian smearing of 0.2 eV. Each energy had a search for lower electronic states. rev-vdW-DF2's also tested for a magnet, and the other methods have spin only where it found one. Wavenumbers are with the slab held still, so by the reduced mass the stretch of a bond to one of its atoms is too low, by up to about half where that atom is much the lighter. Reactants and products are each at their lowest found, and apart, from runs that aren't among those timed here. Atoms count as bonded within 1.22 times the sum of their covalent radii plus 0.1 Å, and hollows of different stacking aren't told apart.", "search": "The learned potential PET-MAD began 32 scans, and refined the lowest, which it also tried at 24 other places. Another learned potential climbed from 32 copies of the lowest tops. DFT tried 3 of the lowest paths, and a lower one may exist. Moves between sites and conformers are taken to be faster than the step. One calculator jumped between all these structures, which is the likely cause of any warning on its trajectory's energy.", "known_errors": ["Against 15 barriers of small molecules on Ru, Rh, Ir and NiAl, derived from measurements (three are those of functionals that match molecular beams, one of them RPBE), the mean absolute error was 0.41 eV (46% of the mean size) in rev-vdW-DF2, 0.50 (55%) in r²SCAN+rVV10, 0.35 (39%) in optB88-vdW and 0.16 (18%) in RPBE. On average rev-vdW-DF2 put the 7 from the gas 0.56 eV (77%) too low, the 5 splittings on the surface 0.29 eV (31%) too low and the 3 recombinations 0.28 eV (22%) too high. In rev-vdW-DF2, 29 differences between them of over 0.2 eV (0.87 on average) were 58% off, and 86% had the right sign. So rev-vdW-DF2 missed our pass mark (0.2 eV and 25%, with differences under 50% off and 85% right in sign). RPBE met it. Trends between faces are barely tested. No measured case had a halogen, a precursor or a large ligand, or was on Mo or a silicide.", "In all 26 whole reactions that were checked against tabulated enthalpies (of metal halides, carbonyls and RuO₄), all four methods put the way from the gaseous precursor to the film too far uphill, by a mean 1.6 to 1.9 eV a molecule (47% to 57% of the mean size). Their spread doesn't show this error, and how it's shared among the steps is unknown.", "A random 162 steps were searched again on PET-MAD alone, about three times as hard and from another seed. In rev-vdW-DF2 its top was over 0.1 eV lower (about 14% of a typical barrier) in 24, and that much higher in 11. Only 10 of the lower ones were converged saddles that lead to the products, and those were at most 0.5 eV lower.", "As a test of the program alone, VASP made r²SCAN+rVV10 single points on the same structures for 1099 steps of smaller fragments without spin. Its barriers differed from our DFT code's by a mean 0.004 eV (0.6% of their mean size), and by at most 0.03."], "outcome": "In DFT a rough band between a minimum of the reactants and one of the products showed no saddle above both, so the top is the highest minimum on it.", "top_above_the_reactants_eV": {"rev-vdW-DF2": 0.2, "r²SCAN+rVV10": 0.22, "optB88-vdW": 0.12, "RPBE": 0.41, "range": "0.29 eV, 122% of their mean size (0.10 eV without RPBE)"}, "reaction_energy_eV": {"rev-vdW-DF2": 0.04, "r²SCAN+rVV10": 0.16, "optB88-vdW": 0.07, "RPBE": 0.26, "range": "0.22 eV, 166% of their mean size (0.12 eV without RPBE)", "signs": "agree"}, "rates": {"about": "By transition-state theory, at kT/h over the highest in free energy of the top and the two sides, with no tunnelling, diffusion or count of equivalent paths. Where two fragments meet, a constant is per site, and is to be multiplied by both coverages. The adsorbate's atoms vibrate harmonically on a rigid slab, with imaginary modes and those under 50 cm⁻¹ raised to that, which understates the entropy of what is loosely bound.", "°C": [200, 300, 400], "forward": {"rev-vdW-DF2_zero_point_change_to_the_top_eV": -0.06, "rev-vdW-DF2_prefactor_over_the_top_at_300_°C_per_s": "7.5e+11", "log10_rate_constant_per_s": {"rev-vdW-DF2": [10.3, 10.6, 10.9], "r²SCAN+rVV10": [10.1, 10.5, 10.7], "optB88-vdW": [11.2, 11.4, 11.5], "RPBE": [8.0, 8.8, 9.3], "range": [3.2, 2.6, 2.2], "range_without_RPBE": [1.1, 0.9, 0.8]}}, "backward": {"rev-vdW-DF2_zero_point_change_to_the_top_eV": -0.02, "rev-vdW-DF2_prefactor_over_the_top_at_300_°C_per_s": "1.1e+12", "log10_rate_constant_per_s": {"rev-vdW-DF2": [10.6, 10.9, 11.1], "r²SCAN+rVV10": [11.6, 11.7, 11.8], "optB88-vdW": [11.8, 11.9, 11.9], "RPBE": [10.6, 10.9, 11.1], "range": [1.2, 1.0, 0.8], "range_without_RPBE": [1.2, 1.0, 0.8]}}}, "in_rev-vdW-DF2": {"apart": {"AlCpCl*": "Al to 3 Al; Cl to 1 Al", "AlCl*": "Al to 4 Al and 1 Cu; Cl to 1 Al", "(Cp)*": "C to 1 Al"}, "along_the_path": {"before": {"eV_against_the_top_on_the_structures_mesh": -0.03, "parting_Al1–C4_Å": 2.52, "bonded": "Al to 2 Al; C to 1 Al (×3)"}, "top": {"eV_against_the_top_on_the_structures_mesh": 0.0, "parting_Al1–C4_Å": 3.47, "bonded": "Al to 3 Al; C to 1 Al (×3)"}, "after": {"eV_against_the_top_on_the_structures_mesh": 0.0, "parting_Al1–C4_Å": 3.47, "bonded": "Al to 3 Al; C to 1 Al (×3)"}}, "at_the_top": {"bonds_to_the_slab_Å": {"Al1–Al(s)": [2.58, 2.59, 2.77], "C6–Al(s)": [2.05], "C8–Al(s)": [2.04], "C10–Al(s)": [2.08]}, "own_bonds_Å": {"C2–C4": 1.36, "C4–C6": 1.48, "C6–C8": 1.55, "C2–C10": 1.47, "C8–C10": 1.54, "Al1–Cl12": 2.14}, "bader_charge_e": -1.87, "bader_charges_e": {"Al1": 0.71, "C2": -0.07, "C4": -0.07, "C6": -0.56, "C8": -0.62, "C10": -0.53, "Cl12": -0.82}, "work_function_eV": {"clean": 4.06, "with_it": 4.51}, "largest_move_of_a_slab_atom_Å": 0.62, "wavenumbers_cm-1": "44 47 100 109 137 150 187 198 208 324 344 495 518 574 695 733 770 842 861 882 896 961 981 999 1015 1080 1126 1202 1231 1317 1480 2817 2952 2961 3080 3101", "structure_Å": "Al1 0.00 0.00 2.05; C2 1.39 -3.06 3.02; H3 1.85 -2.24 3.58; C4 0.06 -3.34 2.99; H5 -0.72 -2.78 3.51; C6 -0.21 -4.48 2.09; H7 -1.03 -5.16 2.39; C8 1.17 -5.15 1.87; H9 1.30 -5.93 2.66; C10 2.14 -3.98 2.15; H11 3.14 -4.28 2.49; Cl12 0.19 0.54 4.11; Al(s) 1.86 -0.21 0.25; Al(s) -1.61 -0.99 0.29; Al(s) -0.33 1.88 0.03; Al(s) -0.81 -3.74 0.27; Al(s) 1.58 -6.09 0.11; Al(s) 2.53 -3.05 0.33"}}, "notes": ["Another path has a saddle in rev-vdW-DF2, at +0.46 eV from this top."], "run_times": ["a search for a fragment's poses with the learned potential PET-MAD (100 atoms): 641 s on 16 vCPUs (AMD EPYC).", "a search for a step's saddles with the learned potential PET-MAD (100 atoms): 745 s on 16 vCPUs (AMD EPYC).", "rev-vdW-DF2 search for a saddle and its ends in our DFT code, with the learned potential PET-MAD choosing the steps, 2 runs (100 atoms): 1,273 to 2,376 s each on 16 vCPUs (AMD EPYC, Intel Xeon).", "rev-vdW-DF2 relaxation of a slab in our DFT code (88 atoms): 45 s on 16 vCPUs (AMD EPYC).", "rev-vdW-DF2 single point on a slab in our DFT code, with a search for lower electronic states, 3 runs (88 to 100 atoms): 29 to 290 s each on 16 vCPUs (AMD EPYC).", "r²SCAN+rVV10 single point on a slab in our DFT code, with a search for lower electronic states, 2 runs (88 to 100 atoms): 112 to 130 s each on 16 vCPUs (AMD EPYC).", "optB88-vdW single point on a slab in our DFT code, with a search for lower electronic states, 2 runs (88 to 100 atoms): 32 to 60 s each on 16 vCPUs (AMD EPYC).", "RPBE single point on a slab in our DFT code, with a search for lower electronic states, 2 runs (88 to 100 atoms): 34 to 38 s each on 16 vCPUs (AMD EPYC).", "searches for saddles and their ends with a learned potential, and not DFT (100 atoms): 39 s on one shared H100.", "rev-vdW-DF2 force constants of an adsorbate by finite differences in our DFT code, 2 runs (100 atoms): 920 to 2,008 s each on 16 vCPUs (AMD EPYC, Intel Xeon)."]}